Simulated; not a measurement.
{"formula": "PtAsS4", "space_group": "C2/m", "property": "lattice thermal conductivity", "of": {"temperature_K": 600}, "method": {"name": "the phonons' Boltzmann equation with three-phonon, four-phonon and isotope scattering but none by electrons, and wave-like tunnelling between branches, on forces from r²SCAN+rVV10", "program": "The DFT code, phono3py 4.13 and FourPhonon 1.3, with our own scripts for the force constants", "known_error": "In our test on six metals, against the lattice's part in published calculations that have the electrons' scattering, three came within 15% and three were about 2 to 4 times too high, and four carbides and nitrides that we checked for their high values were 4 to 9 times too high."}, "notes": ["The crystal is taken as perfectly ordered, and any mixing of its elements on one kind of site, as in a solid solution, would usually lower the conductivity, and greatly if their masses differ widely.", "The conductivity is a mean over directions, for the perfect lattice as it is at 0 K, whether or not that survives to this temperature.", "The force constants were fitted to the forces in 244 randomly displaced supercells, without the long-range forces of Born charges, which need a gap.", "Across weak bonds the value is the least sure: in three layered crystals, other random supercells moved it by 11 to 24%, and the ratio of the best direction to the worst by up to 37%.", "The strongest bonds set the cubic forces' share, which says little of a loosely held atom.", "The carriers' medians are weighted by the heat that each mode carries, and that of the free path needn't be the product of the other two. These medians follow whichever modes still carry the heat, so more scattering can raise them.", "The carriers' speed along a direction is only its part that way, and the figures that name no direction are of the mean.", "Branches are counted from the lowest at each wavevector.", "The phonons' mesh has 2,090 wavevectors, and a listed mode's share of the heat is that of all its equivalent wavevectors together. The modes nearest Γ also stand for the longer waves that the mesh misses, so their shares, and those of the lowest frequencies, depend on the mesh.", "Tunnelling between branches is in the conductivity, and is left out of the shares of the heat and of the medians.", "An element's sites are numbered in the order in which the structure lists them.", "The heat capacity and the diffusivity too are the vibrations' alone.", "The supercells' electrons are smeared by 0.2 eV, which weakens any anomaly that comes from the Fermi surface.", "Wavevectors q are in the reciprocal axes of the conventional cell.", "The values leave out spin–orbit coupling."], "caution": "Some of these results are doubtful; see the notes after them.", "values": {"conductivity_W_per_m_K": 3.5, "conductivity_by_axis_W_per_m_K": {"a": 0.75, "b": 4.3, "c": 5.7}, "principal_conductivities_W_per_m_K": [0.59, 4.3, 5.7], "isotopically_pure_conductivity_W_per_m_K": 3.5, "conductivity_in_100_nm_grains_W_per_m_K": 2.9, "conductivity_by_axis_within_one_100_nm_grain_W_per_m_K": {"a": 0.52, "b": 3.7, "c": 4.4}, "frequency_below_which_heat_is_carried_in_100_nm_grains_cm-1": {"50%": 68, "90%": 164}, "percent_of_heat_by_the_lowest_three_branches_in_100_nm_grains": 77, "lattice_thermal_diffusivity_mm2_per_s": 1.7, "isochoric_heat_capacity_MJ_per_m3_K": 2.03, "heat_carriers": {"median_free_path_nm": 13, "median_speed_km_per_s": 2.8, "median_lifetime_ps": 4.3, "percent_of_heat_capacity_that_carries_half_the_heat": 2.6}, "heat_carriers_along_the_best_direction": {"median_speed_km_per_s": 2.6, "median_lifetime_ps": 5.2, "percent_of_heat_capacity_that_carries_half_the_heat": 1.3}, "heat_carriers_along_the_worst_direction": {"median_speed_km_per_s": 1.3, "median_lifetime_ps": 21, "percent_of_heat_capacity_that_carries_half_the_heat": 0.07}, "frequency_below_which_heat_is_carried_cm-1": {"50%": 58, "90%": 142}, "percent_of_heat_by_frequency_cm-1": {"0 to 20": 9, "20 to 40": 23, "40 to 60": 19, "60 to 80": 18, "80 to 100": 12, "100 to 120": 6, "120 to 140": 2, "140 to 160": 2, "160 to 180": 2, "180 to 200": 2, "over 200": 5}, "percent_of_heat_by_branch": {"1": 21, "2": 31, "3": 29, "4": 6, "5": 3, "6": 1, "7 to 18": 8}, "modes_that_carry_the_most_heat": [{"branch": 3, "at": "q = (0, 0, 1/11)", "equivalent_wavevectors": 2, "frequency_cm-1": 24, "speed_km_per_s": 4.8, "lifetime_ps": 43, "percent_of_heat": 1.9}, {"branch": 2, "at": "q = (0, 0, 1/11)", "equivalent_wavevectors": 2, "frequency_cm-1": 16, "speed_km_per_s": 3.1, "lifetime_ps": 73, "percent_of_heat": 1.3}, {"branch": 3, "at": "q = (1/5, 0, 0)", "equivalent_wavevectors": 2, "frequency_cm-1": 15, "speed_km_per_s": 2.5, "lifetime_ps": 85, "percent_of_heat": 1.2}, {"branch": 3, "at": "q = (1/5, 0, −1/11)", "equivalent_wavevectors": 2, "frequency_cm-1": 26, "speed_km_per_s": 4.5, "lifetime_ps": 30, "percent_of_heat": 1.1}, {"branch": 3, "at": "q = (1/5, 0, 1/11)", "equivalent_wavevectors": 2, "frequency_cm-1": 27, "speed_km_per_s": 4.2, "lifetime_ps": 38, "percent_of_heat": 1.1}, {"branch": 2, "at": "q = (1/5, 0, −1/11)", "equivalent_wavevectors": 2, "frequency_cm-1": 16, "speed_km_per_s": 2.9, "lifetime_ps": 65, "percent_of_heat": 1.1}, {"branch": 3, "at": "q = (0, 1/19, 1/11)", "equivalent_wavevectors": 4, "frequency_cm-1": 36, "speed_km_per_s": 4.9, "lifetime_ps": 13, "percent_of_heat": 1.0}, {"branch": 3, "at": "q = (1/5, 1/19, −1/11)", "equivalent_wavevectors": 4, "frequency_cm-1": 36, "speed_km_per_s": 4.8, "lifetime_ps": 13, "percent_of_heat": 1.0}], "heat_capacity_weighted_anharmonic_linewidth_percent_of_frequency": 5.0, "cubic_forces_at_classical_thermal_displacements_percent_of_harmonic": 20, "four_phonon_percent_of_heat_carrying_phonons_scattering": 8, "tunnelling_percent_of_conductivity": 6}, "structure": {"cell": {"a": 11.576, "b": 3.465, "c": 6.03, "beta": 99.13}, "sites": [["Pt", "2a", 0, 0, 0], ["As", "2d", 0, 0.5, 0.5], ["S", "4i", 0.1218, 0, 0.358], ["S", "4i", 0.3831, 0, 0.1207]], "relaxed_in": "r²SCAN+rVV10", "starting_structure": "a calculated one from the Alexandria database"}, "ground_state": {"method": "r²SCAN+rVV10", "program": "dft", "energy_above_hull_meV_per_atom": 74, "magnetic_order": "none"}, "notes_on_the_results": {"notes": ["The direction of the lowest principal value lies 1° from the normal to b and c.", "In r²SCAN+rVV10 the crystal has no gap, or one of under 0.1 eV. Heat that electrons carry, which is most of a good metal's, is left out, and so is their scattering of phonons. In our test, InAs, InSb and black phosphorus, whose calculated gaps are under 0.1 eV, came within 13% of their measured conductivities. Cu, TiC and θ-TaN came within 15% of the lattice's part in published calculations that have that scattering, but W was 4 times as high. Al was about 2 to 3.5 times as high as published even without it. TiN, HfN, TaC and NbC, which were checked for their high values, were 4 to 9 times as high as published lattice parts.", "The conductivity would be 10% higher without four-phonon scattering, and 6% lower in the relaxation-time approximation.", "Our own correction for the longest sound waves, which phono3py's mesh samples poorly, gives 6% of the conductivity.", "The grains' walls are taken to scatter every phonon. The conductivity in grains includes 0.20 W/(m K) of tunnelling, which was calculated again with the walls' scattering added to the modes' widths. The values by axis within one grain include tunnelling.", "Tunnelling isn't calculated again for the mean values without four-phonon scattering and with one isotope of each element, but is held at 0.20 W/(m K).", "By the fitted force constants, the lowest optical mode at Γ is 125 cm⁻¹, moving the atoms mostly along a, with 44% of its kinetic energy on As, 29% on Pt and 27% on S (20% on S1); and the lowest mode of the waves that double the cell, at the zone-boundary point q = (1, 0, 0), is 20 cm⁻¹, moving the atoms mostly along b, with 49% of its kinetic energy on Pt, 32% on S (17% on S1 and 16% on S2) and 18% on As. Under 40 cm⁻¹ the fit can be off by tens of cm⁻¹, and can hide a weak instability. A mode can be low because its atoms are heavy, so these shares needn't show which atom is held most loosely.", "At 600 K its phonons are strongly damped. Heat then also shifts their frequencies, which is left out, and can change the value by a third or more.", "A separate calculation of its harmonic spectrum, by frozen waves, found no imaginary mode at its own wavevectors."]}, "run_times": {"this_property": ["Drawing of randomly displaced supercells: 2 s on 4 vCPUs (AMD EPYC).", "r²SCAN+rVV10 single point, 248 runs: from 6 s (18 atoms, 48 k-points) to 36 s (30 atoms, 72 k-points) on 16 vCPUs (AMD EPYC), summing to 58 min.", "phono3py and FourPhonon, phonon Boltzmann transport with three-phonon scattering and randomly sampled four-phonon processes, after a fit of force constants to given forces (6 atoms, 2,090 three-phonon q-points): 8.3 min on 16 vCPUs (AMD EPYC).", "Together these used 18 vCPU-hours."]}}